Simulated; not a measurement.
{"formula": "Cs2LiNbSe4", "space_group": "Fddd", "property": "refractive index and optical absorption", "method": {"name": "r²SCAN+rVV10 by independent particles, moved to HSE06's gap, without excitons, local fields, phonons or spin–orbit coupling", "program": "dft", "known_error": "In our tests on 54 crystals with direct gaps over 1.2 eV, it missed the refractive index measured below the gap by 3% on average, while Abbe numbers were about a quarter too high, and absorption near the edge was often only half the measured."}, "notes": ["The onsets share the error of HSE06's gap. In our tests on 150 semiconductors to which it gave 1 to 4 eV, HSE06 missed the measured gap by 0.3 eV on average, and was up to about 1 eV too narrow in ionic ones.", "The remaining notes are on the crystal's structure and ground state.", "The gap in r²SCAN+rVV10 is typically 20 to 30% too narrow, by our tests."], "values": {"refractive_index_at_long_wavelengths": 2.16, "electronic_permittivity": 4.65, "refractive_index_at_589_nm": 2.32, "refractive_index_at_589_nm_by_polarisation": {"along a": 2.39, "along b": 2.3, "along c": 2.27}, "birefringence_at_long_wavelengths": 0.067, "birefringence_at_589_nm": 0.113, "abbe_number": null, "onset_of_direct_absorption_at_1_per_μm_eV": 2.94, "onset_above_band_gap_eV": 0.25, "onset_of_direct_absorption_at_10_per_μm_eV": 3.33, "direct_absorption_at_589_nm_per_μm": 0, "efficiency_of_an_ideal_solar_cell_0.5_μm_thick_by_direct_absorption_percent": 6.3}, "structure": {"origin_choice": 2, "cell": {"a": 6.191, "b": 14.155, "c": 25.219}, "sites": [["Cs", "16g", 0.125, 0.125, 0.4466], ["Li", "8a", 0.125, 0.125, 0.125], ["Nb", "8b", 0.125, 0.125, 0.625], ["Se", "32h", 0.1049, 0.2783, 0.9292]], "relaxed_in": "r²SCAN+rVV10", "starting_structure": "a calculated one from the Open Quantum Materials Database"}, "ground_state": {"method": "r²SCAN+rVV10", "program": "dft", "energy_above_hull_meV_per_atom": 0, "magnetic_order": "none"}, "notes_on_the_results": {"notes": ["Every transition is moved up by 0.55 eV, which makes the least direct gap 2.69 eV, as in HSE06. That is also its band gap.", "The transition across r²SCAN+rVV10's least direct gap, at Γ, is weak: its Kane energy 2|p|²/m is 0.16 eV, as a mean over polarisations (0.47 along a, 0.00 along b and 0.00 along c). That is summed over the 2 transitions within about 0.03 eV of the lowest. The first transition at that point whose mean Kane energy is 1 eV or more lies 0.32 eV higher.", "Some polarisation reaches 1 per μm at 2.74 eV, and at 3.24 eV all of them do, a spread of 0.50 eV. By axis, it is first reached at 2.74 eV along a, 3.24 eV along b and 3.23 eV along c.", "Up to 10 eV, the mean ε₂, smoothed by 0.1 eV, has peaks of 5.7 at 3.6 eV, 5.6 at 4.4 eV, 5.0 at 5.6 eV and 3.6 at 8.3 eV.", "The mean index rises by 0.1694 from 656 to 486 nm, for an Abbe number of 7.8, which doesn't count, since the crystal absorbs at or near those wavelengths.", "Sunlight (AM1.5G) offers 4.1 mA/cm² above the band gap of 2.69 eV, of which a film 500 nm thick on a mirror, with no reflection at its front, absorbs 2.9. With only the radiative loss of a perfect absorber with that gap, a film's efficiency would be 6.3%."]}, "run_times": {"this_property": ["HSE06 single point with band energies (16 atoms, 24 k-points, bands at 1 k-point): 30 s on 32 vCPUs (Intel Xeon).", "r²SCAN+rVV10 single point with independent-particle optics (16 atoms, 48 k-points, 24-point k-mesh for the optics, 203 bands, k·p interpolation between the k-points): 75 s on 4 vCPUs (Intel Xeon).", "r²SCAN+rVV10 single point with independent-particle optics (16 atoms, 48 k-points, 1 k-point for the optics, 43 empty bands): 50 s on 4 vCPUs (Intel Xeon).", "Together these used 24 vCPU-minutes."]}}